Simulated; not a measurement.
{"formula": "AsTe", "space_group": "P-3m1", "property": "Bader charges", "method": {"name": "r²SCAN+rVV10, with Bader's analysis of the density", "program": "our DFT code", "known_error": "In our tests on over 100 crystals, our DFT code's and VASP's mean charges of an element differed by 0.01 e in the median, and by about 0.3 e at most, in perchlorates, where our DFT code's match a calculation with all the electrons."}, "notes": ["Sites are numbered by element in the order of the structure's list, and are given only where an element's atoms differ by 0.05 e or more.", "A Bader charge is not an oxidation state: in a salt it's usually smaller, and in an alloy it also counts how the atoms share the space.", "Our own script averages the atoms' charges, and gives any maximum of the density on a bond between two like atoms of a non-metal or metalloid to those atoms.", "Electrons between the atoms, as in an electride, count as an atom's unless the density has a maximum there.", "The values leave out spin–orbit coupling."], "structure": {"cell": {"a": 4.015, "c": 22.976}, "sites": [["As", "2c", 0, 0, 0.1373], ["As", "2d", "1/3", "2/3", 0.2993], ["As", "2d", "1/3", "2/3", 0.5265], ["Te", "2c", 0, 0, 0.369], ["Te", "2d", "1/3", "2/3", 0.0675], ["Te", "2d", "1/3", "2/3", 0.7819]], "relaxed_in": "r²SCAN+rVV10", "starting_structure": "a calculated one from the Alexandria database"}, "values": {"mean_charges_e": {"As": 0.11, "Te": -0.11}, "charges_of_unlike_sites_e": {"As1": 0.19, "As2": 0.17, "As3": -0.02, "Te1": -0.05, "Te2": -0.09, "Te3": -0.19}, "mean_basin_volumes_Å3": {"As": 21.7, "Te": 31.8}}, "ground_state": {"method": "r²SCAN+rVV10", "program": "our DFT code", "energy_above_hull_meV_per_atom": 37, "magnetic_order": "none"}, "run_times": {"this_property": ["Our DFT code, r²SCAN+rVV10 single point with Bader charges (12 atoms, 288 k-points): 13 s on 16 vCPUs (AMD EPYC)."]}}